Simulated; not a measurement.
{"property": "binding energies and charge levels of a defect pair", "host": "wurtzite ZnO", "formula": "ZnO", "space_group": "P6_3mc", "defect": "Cu on a site of Zn next to Sn on a site of Zn", "symbol": "Cu_Zn–Sn_Zn", "method": "The defects' values and the gaps are calculated by DFT, and not measured. The main ones are the hybrid HSE06's, with PBE0's and r²SCAN's beside them where those were obtained. The program is the DFT code, a plane-wave PAW code, at 420 eV, with one mean-value k-point in each supercell. In every functional the cell is held at r²SCAN's lattice, and the host's sites and the distances between them are r²SCAN's. At each charge r²SCAN relaxed many starts in the small cell (sites, bonds made or broken, spins and random moves), and the best of those in the main cell. HSE06 then relaxed the best few at the charges that might be stable, with further starts where a carrier might settle on one atom. PBE0, whose gap is wider, relaxed HSE06's lowest states again. Charged cells have Kumagai and Oba's correction (Phys. Rev. B 89, 195205), by our own code, with the static permittivity. Band edges are the perfect crystal's in the same functional, a hybrid's from a coarse mesh plus r²SCAN's change to a fine one, and they aren't shifted to the measured gap. As a check of the size, r²SCAN's lowest structures were relaxed again in the large cell. There is no spin–orbit coupling, dispersion term or vibrational energy. Each run's spin is collinear and fixed. Open shells with no net spin were tried only on dangling bonds in a covalent crystal, or where some moments had turned over by themselves. Holes on separate anions were mostly tried only with parallel spins, so their net spin is undecided.", "known_error": "Against 60 measured levels of pairs, most of them in Si and none a deep one in an oxide, this method's HSE06 missed by 0.09 eV on average and by at most 0.42, so close levels or spins may be in the wrong order, and 14 of the 60 came out metastable or at or beyond a band's edge. Against 18 measured binding energies HSE06 missed by 0.21 eV on average and by at most 0.74, nearly always binding too strongly. Other functionals' values weren't checked against measurements. Levels in wide-gap oxides and nitrides are probably less sure, since they move with the share of exact exchange. The large cell moved about 95% of r²SCAN's levels and bindings by 0.09 eV or less, though it tends to move a layered host's further. Searching 61 defects again, with three times the random moves, found a lower state in HSE06 for 5 of them, by 0.2 to 0.5 eV, and at 7 of 183 stable charges.", "definitions": "The two parts are nearest neighbours of their kinds of site, and an interstitial lies beside its partner or on an atom beside it. A binding energy is the separate parts' energy less the pair's, so it's positive where they attract. At a fixed charge the parts share it in the cheapest way that their counted states allow, which may leave a hole (h⁺) or an electron (e⁻) to the crystal. At a given Fermi level each has its own stable charge, and electrons come and go at that level. A neutral defect is the lowest of its neutral state and its charged ones with their carriers given to the crystal, at the band's edge or self-trapped. Each charge has the lowest sites, shape and spin that were found for it, so a level may join states on unlike sites. Levels are thermodynamic. Stable charges, structures and unlabelled values are HSE06's. A level at or just beyond an edge is of a localised state, and may lie inside the real gap, above all where HSE06's is too narrow. Another functional's values are for the same charges, from its own valence band, and may lie outside its own gap. They're left out where no such state was obtained in it, or its lowest isn't counted. A state isn't counted if a carrier has over 30% of its weight spread on the far half of the atoms, so shallow, hydrogen-like levels are missing, and such a donor or acceptor shows as charged across the gap. Nor is one in which the host breaks down at an extreme charge, by joining its anions with more holes than the parts bring or by further atoms leaving their sites, though most that have a milder charge's shape do count, as do most pairs with v_O at +2. Such states weren't searched in full. A state's energy is its cell's less the perfect cell's, with its electrons exchanged at the valence band's top and no reservoir for its atoms. Its nearest atoms are in Å from its middle. An atom's moment is the spin in its share of the cell, which can be a neighbour's dangling bond's. A small v is a vacancy.", "notes_with_values_in_HSE06_unless_they_name_another_method": [], "band_gap_eV": {"HSE06": 2.53, "PBE0": 3.21, "r2SCAN": 1.24}, "binding_energies": {"at_fixed_charge": [{"reaction": "Cu_Zn(0) + Sn_Zn(+2) → Cu_Zn–Sn_Zn(+2)", "binding_eV": {"HSE06": 0.18, "PBE0": 0.18, "r2SCAN": 0.24, "r2SCAN_in_the_large_cell": 0.23}}, {"reaction": "Cu_Zn(0) + Sn_Zn(+1) → Cu_Zn–Sn_Zn(+1)", "binding_eV": {"HSE06": 0.71, "PBE0": 0.72, "r2SCAN": 0.76, "r2SCAN_in_the_large_cell": 0.69}}], "by_fermi_level_in_HSE06": [{"fermi_level": "the valence band's top", "reaction": "Cu_Zn(+1) + Sn_Zn(+2) + e⁻ → Cu_Zn–Sn_Zn(+2)", "binding_eV": {"HSE06": -0.01}}, {"fermi_level": "mid-gap", "reaction": "Cu_Zn(0) + Sn_Zn(+2) → Cu_Zn–Sn_Zn(+2)", "binding_eV": {"HSE06": 0.18}}, {"fermi_level": "the conduction band's bottom", "reaction": "Cu_Zn(0) + Sn_Zn(+1) → Cu_Zn–Sn_Zn(+1)", "binding_eV": {"HSE06": 0.71}}], "between_neutral_defects_in_HSE06": {"binding_eV": {"HSE06": 0.71}, "with_their_carriers_in_the_crystal": ["Cu_Zn–Sn_Zn(+1)", "Sn_Zn(+1)"]}, "further_apart_in_r2SCAN": {"charge": 1, "about": "Some pairings beyond nearest neighbours, on the nearest pair's kinds of site, each relaxed once at its spin, with no search. A negative energy means that it's bound more strongly.", "pairings": [{"sites_apart_Å": 4.56, "energy_above_the_nearest_pair_eV": {"r2SCAN": 0.4}}, {"sites_apart_Å": 4.56, "energy_above_the_nearest_pair_eV": {"r2SCAN": 0.43}}, {"sites_apart_Å": 4.56, "energy_above_the_nearest_pair_eV": {"r2SCAN": 0.44}}]}}, "stable_charges_in_HSE06": [2, 1], "charge_transition_levels": [{"transition": "(+2/+1)", "above_valence_band_eV": {"HSE06": 1.79, "PBE0": 2.16, "r2SCAN": 0.72, "r2SCAN_in_the_large_cell": 0.72}, "below_conduction_band_in_HSE06_eV": 0.74}], "levels_at_or_just_beyond_an_edge_in_HSE06": [{"transition": "(+1/0)", "above_valence_band_eV": {"HSE06": 2.81}, "below_conduction_band_in_HSE06_eV": -0.28}], "parts_alone": {"Cu_Zn": {"stable_charges_in_HSE06": [1, 0], "charge_transition_levels": [{"transition": "(+1/0)", "above_valence_band_eV": {"HSE06": 0.2, "PBE0": 0.55, "r2SCAN": 0.05, "r2SCAN_in_the_large_cell": 0.06}, "below_conduction_band_in_HSE06_eV": 2.33}], "levels_at_or_just_beyond_an_edge_in_HSE06": [{"transition": "(0/-1)", "above_valence_band_eV": {"HSE06": 2.79, "PBE0": 3.16, "r2SCAN": 1.64, "r2SCAN_in_the_large_cell": 1.6}, "below_conduction_band_in_HSE06_eV": -0.26, "below_conduction_band_in_PBE0_eV": 0.05}]}, "Sn_Zn": {"stable_charges_in_HSE06": [2, 1], "charge_transition_levels": [{"transition": "(+2/+1)", "above_valence_band_eV": {"HSE06": 2.31, "PBE0": 2.7, "r2SCAN": 1.24, "r2SCAN_in_the_large_cell": 1.18}, "below_conduction_band_in_HSE06_eV": 0.22}], "levels_at_or_just_beyond_an_edge_in_HSE06": [{"transition": "(+1/0)", "above_valence_band_eV": {"HSE06": 2.59, "PBE0": 2.96, "r2SCAN": 1.53, "r2SCAN_in_the_large_cell": 1.42}, "below_conduction_band_in_HSE06_eV": -0.06, "below_conduction_band_in_PBE0_eV": 0.25}]}}, "states": [{"method": "HSE06", "charge": 3, "stable_for_fermi_levels_eV": null, "net_spin_μB": 2, "structure": "One Cu lies on a 4-fold site of Zn, with 4 O at 1.86 to 2.01 Å. One Sn lies 0.33 Å from a 4-fold site of Zn, with 5 O at 1.97 to 2.17 Å. Those two atoms are 3.46 Å apart. Of the host's other atoms, these have drawn apart: O–Zn from 1.98 to 3.08 Å. Its largest moments, in μB, are 1.00 on Cu, 0.28 on O, 0.28 on O and 0.25 on O.", "energy_eV": {"HSE06": -6014.529}, "of_which_Kumagai_Oba_correction_eV": 1.827}, {"method": "HSE06", "charge": 2, "stable_for_fermi_levels_eV": [0.0, 1.79], "net_spin_μB": 1, "structure": "One Sn lies on a 4-fold site of Zn, with 4 O at 1.95 to 1.96 Å. One Cu lies on a 4-fold site of Zn, with 4 O at 1.89 to 2.30 Å. Those two atoms are 3.49 Å apart. Its largest moments, in μB, are 0.77 on Cu.", "energy_eV": {"HSE06": -6015.114}, "of_which_Kumagai_Oba_correction_eV": 0.961, "nearest_atoms": ["Sn 0.93 0.50 -1.39", "Cu -0.93 -0.50 1.39", "O -0.65 -0.46 3.26", "O -2.31 0.47 0.54", "O -0.72 -2.24 0.62", "O 0.96 0.53 0.56", "O -0.68 -0.43 -2.02", "O 0.93 2.37 -2.01", "O 2.54 -0.43 -2.00"], "next_state_found": {"method": "HSE06", "higher_by_eV": {"HSE06": 0.03}, "net_spin_μB": 1, "structure": "One Sn lies on a 4-fold site of Zn, with 5 O at 1.98 to 2.19 Å. One Cu lies on a 4-fold site of Zn, with 4 O at 1.91 to 2.24 Å. Those two atoms are 3.53 Å apart. Of the host's other atoms, these have drawn apart: O–Zn from 1.98 to 3.11 Å. Its largest moments, in μB, are 0.78 on Cu."}}, {"method": "HSE06", "charge": 1, "stable_for_fermi_levels_eV": [1.79, 2.53], "net_spin_μB": 0, "structure": "One Sn lies on a 4-fold site of Zn, with 4 O at 1.93 to 2.02 Å. One Cu lies 0.60 Å from a 4-fold site of Zn, with 4 O at 1.89 to 2.44 Å. Those two atoms are 3.60 Å apart.", "energy_eV": {"HSE06": -6013.324}, "of_which_Kumagai_Oba_correction_eV": 0.294, "nearest_atoms": ["Sn 1.01 0.58 1.37", "Cu -1.01 -0.58 -1.37", "O -2.32 0.73 -1.70", "O -0.53 -2.38 -1.70", "O -0.63 -0.37 1.03", "O 2.68 -0.34 0.92", "O 1.04 2.49 0.92", "O 1.06 0.61 3.38", "O 1.08 0.62 -1.50"], "next_state_found": {"method": "HSE06", "higher_by_eV": {"HSE06": 0.06}, "net_spin_μB": 0, "structure": "One Sn lies on a 4-fold site of Zn, with 4 O at 1.93 to 1.97 Å. One Cu lies 0.48 Å from a 4-fold site of Zn, with 4 O at 1.93 to 2.51 Å. Those two atoms are 3.61 Å apart."}}, {"method": "HSE06", "charge": 0, "stable_for_fermi_levels_eV": null, "net_spin_μB": 1, "structure": "One Sn lies on a 4-fold site of Zn, with 4 O at 2.01 to 2.06 Å. One Cu lies on a 4-fold site of Zn, with 4 O at 2.04 to 2.15 Å. Those two atoms are 2.82 Å apart. Its largest moments, in μB, are 0.17 on Sn and 0.12 on Cu.", "energy_eV": {"HSE06": -6010.512}, "of_which_Kumagai_Oba_correction_eV": 0}, {"method": "HSE06", "charge": -1, "stable_for_fermi_levels_eV": null, "net_spin_μB": 0, "structure": "One Cu lies on a 4-fold site of Zn, with 4 O at 2.07 to 2.13 Å. One Sn lies on a 4-fold site of Zn, with 4 O at 2.06 to 2.17 Å. Those two atoms are 2.81 Å apart.", "energy_eV": {"HSE06": -6007.544}, "of_which_Kumagai_Oba_correction_eV": 0.031}], "search": {"charges_tried": [-1, 0, 1, 2, 3, 4], "r2SCAN_relaxations_in_the_small_cell": 317, "r2SCAN_relaxations_in_the_main_cell": 41, "HSE06_relaxations": 18}, "host_crystal": {"lattice": "relaxed in r²SCAN", "primitive_cell_Å": ["3.2351 0.0000 0.0000", "-1.6176 2.8017 0.0000", "0.0000 0.0000 5.2112"], "atoms_Å": ["Zn 0.0000 1.8678 5.2096", "Zn 1.6176 0.9339 2.6040", "O 0.0000 1.8678 1.9767", "O 1.6176 0.9339 4.5823"], "static_permittivity_in_r2SCAN_xx_yy_zz": [8.8, 8.8, 9.7], "supercells": {"small": {"atoms": 72, "nearest_image_Å": 10}, "main": {"atoms": 140, "nearest_image_Å": 12.4, "matrix": [[2, 4, -1], [1, -3, -1], [-4, -3, -1]], "k_point": [0.23, -0.23, 0.25]}, "large": {"atoms": 280, "nearest_image_Å": 16}}}, "run_times": ["search of many r²SCAN relaxations, four at a time, in the small cell, 9 runs (72 atoms): 707 to 1,668 s each on 16 vCPUs (AMD EPYC).", "r²SCAN relaxation, in the main cell, 46 runs: 40 to 235 s each on 8 vCPUs (AMD EPYC, Intel Xeon).", "HSE06 band edges, in the primitive cell (4 atoms): 8 s on 32 vCPUs (AMD EPYC).", "r²SCAN band edges, in the primitive cell, 2 runs (4 atoms): 5 to 10 s each on 32 vCPUs (AMD EPYC).", "HSE06 relaxation, in the main cell, 19 runs: 5 to 23 s each on one H100.", "r²SCAN relaxation, in the large cell: 57 s on 32 vCPUs (AMD EPYC).", "r²SCAN relaxation, in the large cell, 2 runs: 6 to 11 s each on one H100.", "PBE0 relaxation, in the main cell, 3 runs: 5 to 12 s each on one H100.", "PBE0 band edges, in the primitive cell (4 atoms): 7 s on 32 vCPUs (AMD EPYC)."]}